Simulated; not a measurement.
{"formula": "PrScO3", "space_group": "Pnma", "property": "the gap in a hybrid made for molecules, with unscreened exchange at long range", "method": {"name": "a long-range corrected hybrid, starting from the crystal as relaxed in r²SCAN", "program": "dft", "settings": {"hybrid": "CAM-B3LYP"}, "run_in": "CAM-B3LYP", "as_run": ["The DFT code calculated the crystal as relaxed in r²SCAN, with no atom moved, in CAM-B3LYP, which has 19% exact exchange at short range and 65% at long range, with parameters fitted to molecules."], "in_general": "CAM-B3LYP (Yanai et al., 2004) and LC-ωPBE (Vydrov and Scuseria, 2006) lack a crystal's screening. Spin–orbit coupling and zero-point motion are left out. Allowing for those, in our tests CAM-B3LYP's gaps were 1 to 3 eV too wide in semiconductors and main-group oxides, and LC-ωPBE's 4 to 5, reaching 5 and 7 with partly filled d shells. CAM-B3LYP was within about 1 eV in alkali halides and alkaline-earth fluorides. The DFT code gives the levels and the moments. Our own scripts find the band edges, taking levels between the k-mesh's points from a like hybrid of shorter range.", "caveats": ["The 4f electrons of Pr are held in the core, so these bands lack their levels, some of which may really lie inside a gap.", "Our PAW files hold the 4f electrons of Pr in the core, as those of a trivalent ion, so its 4f moments and levels are left out unless a method treats that shell by name."]}, "notes": ["The DFT code calculated the crystal as relaxed in r²SCAN, with no atom moved, in CAM-B3LYP, which has 19% exact exchange at short range and 65% at long range, with parameters fitted to molecules.", "The 4f electrons of Pr are held in the core, so these bands lack their levels, some of which may really lie inside a gap."], "values": {"band_gap_by_CAM-B3LYP_in_eV": 9.3}, "structure": {"cell": {"a": 5.812, "b": 8.054, "c": 5.618}, "sites": [["Pr", "4c", 0.0536, 0.25, 0.4855], ["Sc", "4a", 0, 0, 0], ["O", "4c", 0.4638, 0.25, 0.603], ["O", "8d", 0.2023, 0.5548, 0.7017]], "relaxed_in": "r²SCAN", "starting_structure": "a measured one from the Crystallography Open Database"}, "notes_on_the_results": {"notes": ["Band gap (CAM-B3LYP): 9.30 eV, direct, at Γ. r²SCAN's own gap is 4.88 eV, and direct."]}, "run_times": {"this_calculation": ["CAM-B3LYP single point (20 atoms, 24 k-points): 26 s on 16 vCPUs (AMD EPYC).", "The DFT code, double-range-separated hybrid single point with band energies (20 atoms, 24 k-points, bands at 6 k-points): 1.7 min on 16 vCPUs (AMD EPYC).", "Together these used 34 vCPU-minutes."]}}